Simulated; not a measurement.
{"series": "The size of Ag on a site of Ti in metals", "what_changes": "the host", "about": "These values are gathered from the members' own records, and the series may have further members that aren't given here. A pair of members is compared in the methods that have both. The methods disagree on it if two put it in opposite orders, each by more than any stated margin, and it's otherwise too close to tell if one is within that margin. Signs are counted likewise. A percentage is null where the mean size is within the margin. Agreement between methods doesn't show that they're right.", "quantities": [{"quantity": "the relaxation volume, in Å³", "methods_and_checks": ["Plane-wave PAW DFT, from supercells' stresses, with each method on its own lattice. On about 4×4×4 k-points the main method (PBEsol, or RPBE in Fe, Co and Ni) missed 63 measured volumes of solutes and vacancies in elemental metals by just over 25% of their mean size on average, with every clear sign right, which narrowly fails a mark that was set beforehand. It was worst in iron and for both vacancies that were checked, whose contractions came out about twice the measured ones. No compound was checked. The series' departures from straight lines depend on the k-mesh, and are unsure."], "members": [{"member": "C54 TiSi2", "PBEsol": 3.6, "r²SCAN": 4.6, "RPBE": 5.1}, {"member": "rock-salt TiC", "PBEsol": 3.1, "r²SCAN": 3.3, "RPBE": 3.8}, {"member": "rock-salt TiN", "PBEsol": 5.9, "r²SCAN": 6.1, "RPBE": 6.7}], "agreement": {"margin": 0.7, "all methods": {"on_each_member's_sign": {"agree": 3, "disagree": 0}, "on_each_pair's_order": {"agree": 2, "disagree": 0, "too_close_to_tell": 1}}, "r²SCAN against PBEsol": {"on_each_member's_sign": {"agree": 3, "disagree": 0}, "on_each_pair's_order": {"agree": 2, "disagree": 0, "too_close_to_tell": 1}, "mean_difference": 0.467, "mean_absolute_difference_as_percent_of_the_mean_size": 11.1, "mean_absolute_difference_in_changes_between_members_as_percent_of_their_mean_size": 28.6}, "RPBE against PBEsol": {"on_each_member's_sign": {"agree": 3, "disagree": 0}, "on_each_pair's_order": {"agree": 2, "disagree": 0, "too_close_to_tell": 1}, "mean_difference": 1.0, "mean_absolute_difference_as_percent_of_the_mean_size": 23.8, "mean_absolute_difference_in_changes_between_members_as_percent_of_their_mean_size": 28.6}}}]}